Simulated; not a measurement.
{"formula": "KSrCuBr4", "space_group": "P2_1/m", "property": "relaxed structure and formation energy", "method": {"name": "r²SCAN+rVV10", "program": "dft"}, "notes": ["A learned potential took the relaxation's first steps, and DFT finished it. No distortion of lower symmetry was looked for, except any that an order of spins or orbitals brings, so the crystal may be unstable against one.", "The hull is built from a list of measured and predicted phases of these elements, in the same method. Most of those were relaxed by a learned potential and then loosely by DFT, which in a few left the potential's cell as it was.", "In our tests the cohesive energies of 22 transition metals missed by 0.4 eV per atom on average, and a compound carries its elements' errors in proportion.", "A label such as Br1 counts that element's sites, in the structure's order.", "The formation energy is relative to bcc K, fcc Sr (ferromagnetic in r²SCAN+rVV10, unlike the real metal; the moments lower that metal by about 8 meV per Sr atom), fcc Cu and solid Br₂.", "Our list of phases has no other structure of this formula, so none was compared.", "r²SCAN binds monovalent Cu in halides too weakly against divalent Cu and the metal, by 0.3 to 0.5 eV for each Cu atom in our tests against measurement. So it makes the real CuCl, CuBr and CuI unstable, and halides with less Cu too stable.", "r²SCAN+rVV10 puts Cu's and Ag's filled d levels too high, so such a compound's gap is typically 1 to 2 eV too narrow, and can close."], "values": {"formation_energy_eV_per_atom": -1.689, "energy_above_hull_meV_per_atom": 29, "cohesive_energy_eV_per_atom": 3.54, "band_gap_eV": 2.8, "gap_is_direct": false, "least_direct_gap_eV": 2.87, "density_g_per_cm3": 4.08, "volume_Å3_per_atom": 29.63, "magnetic_order": "none", "dimensions_of_bonding": 3, "is_polar": false, "nearest_neighbours_Å": {"Cu–Br": 2.4, "Sr–Br": 3.03, "K–Br": 3.21}, "neighbours": {"K": "8 Br at 3.21 to 3.78 Å and 1 Cu at 3.80 Å [1 more Br at 4.24 Å]", "Sr": "8 Br (6 at 3.03 to 3.13 and 2 at 3.81 Å) and 2 Cu at 3.47 and 3.72 Å [1 more Br at 4.34 Å]", "Cu": "4 Br (1 at 2.40, 1 at 2.42 and 2 at 2.46 Å) [CuBr₄ tetrahedron, angles 98 to 118°]", "Br1": "1 Cu at 2.42 Å, 3 Sr (1 at 3.03 and 2 at 3.81 Å) and 1 K at 3.21 Å", "Br2": "1 Cu at 2.40 Å, 1 Sr at 3.05 Å and 3 K (1 at 3.29 and 2 at 3.78 Å)", "Br3": "1 Cu at 2.46 Å, 2 Sr at 3.09 and 3.13 Å and 2 K at 3.34 and 3.40 Å"}, "lowest_mixture_of_other_formulas": [{"formula": "KSr2Br5", "space_group": "P2_1/c", "share_of_atoms": 0.571, "formation_energy_eV_per_atom": -2.334, "structure_is_from": "the Materials Project"}, {"formula": "Cu3Br4", "space_group": "P-43m", "share_of_atoms": 0.25, "formation_energy_eV_per_atom": -0.405, "structure_is_from": "OQMD"}, {"formula": "KBr", "space_group": "Fm-3m", "share_of_atoms": 0.143, "formation_energy_eV_per_atom": -1.979, "structure_is_from": "the Materials Project"}, {"formula": "Cu", "share_of_atoms": 0.036}], "energy_above_that_mixture_meV_per_atom": 29}, "structure": {"cell": {"a": 6.877, "b": 7.184, "c": 8.862, "beta": 108.63}, "sites": [["K", "2e", 0.2353, 0.25, 0.0558], ["Sr", "2e", 0.2348, 0.25, 0.559], ["Cu", "2e", 0.7673, 0.25, 0.6844], ["Br", "2e", 0.569, 0.25, 0.4046], ["Br", "2e", 0.5851, 0.25, 0.8742], ["Br", "4f", 0.0145, 0.5077, 0.7325]], "relaxed_in": "r²SCAN+rVV10", "before_relaxation": {"source": "a calculated one from the Alexandria database", "space_group": "P2_1/m", "cell": {"a": 7.025, "b": 7.403, "c": 9.113, "beta": 108.36}, "sites": [["K", "2e", 0.244, 0.25, 0.0575], ["Sr", "2e", 0.2311, 0.25, 0.5569], ["Cu", "2e", 0.7708, 0.25, 0.6827], ["Br", "2e", 0.5629, 0.25, 0.4087], ["Br", "2e", 0.5771, 0.25, 0.8626], ["Br", "4f", 0.0106, 0.5051, 0.7272]]}}, "notes_on_the_results": {"notes": ["Through its 8 Br, Sr shares edges with 4 Sr and 4 Cu, and corners with 2 Sr. Through its 4 Br, Cu shares edges with 4 Sr. That count leaves out K.", "No moments survive from a start with parallel spins.", "The band gap is indirect, from the zone-boundary point k = (0.5, 0, 0) to Γ. The least direct gap lies at Γ. Here k is in the reciprocal axes of the conventional cell."], "on_the_method": {"known_error": "On compounds with a large volume per atom in our tests, it missed measured formation enthalpies by 0.06 eV per atom and volumes by 1.7% on average. Its competing phases and elements may have used any of our builds. Put on one zero, their energies agreed within 0.13 meV per atom in nine of ten, but about one magnetic run in fifty ended in another state."}}, "run_times": {"relaxation_and_ground_state": ["The learned potential PET-MAD, first guess at the structure, which DFT may not use (14 atoms): 15 s on 4 vCPUs (AMD EPYC).", "r²SCAN+rVV10 single point (14 atoms, 24 k-points, spin-polarised): 17 s on 4 vCPUs (Intel Xeon).", "r²SCAN+rVV10 single point (14 atoms, 96 k-points): 6 s on 16 vCPUs (AMD EPYC).", "r²SCAN+rVV10 relaxation (14 atoms, 24 k-points, 6 steps): 13 s on 16 vCPUs (Intel Xeon).", "r²SCAN+rVV10 single point with band energies, 2 runs (14 atoms, 24 k-points): 10 s (bands at 21 k-points) and 14 s (bands at 76 k-points) on 16 vCPUs (Intel Xeon).", "Together these used 14 vCPU-minutes."]}}